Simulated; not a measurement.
{"material": "amorphous As₈S₈₃Se₉", "family": "infrared chalcogenide glasses", "design": {"base": "S", "second": "As", "second_percent": 8, "third": "Se", "third_percent": 9, "fourth": null, "fourth_percent": 0}, "nominal_atomic_percent": {"As": 8.0, "S": 83.0, "Se": 9.0}, "method": "One cell of this glass, which learned potentials quenched from the melt and DFT then relaxed. One cell's values scatter about the glass's. The melts were cooled under a load, which was chosen to bring six trial glasses near their measured densities. So fast a quench leaves more disorder than a real glass has, and the composition may really crystallise or unmix. VASP then calculated the cells in r²SCAN+rVV10 at one k-point, without spin. A cell counts as relaxed if no force is over 0.15 eV/Å. A learned potential proposes how the ions follow a strain or a field, and directions in which it slides are pinned. That can leave one cell's modulus a fifth too high. The moduli are Voigt's averages, an upper bound. Neighbours are counted within 0.4 Å of the sum of their covalent radii but not across four-membered rings, and their means are over the atoms. The mean bond length averages each kind of bond's median. The formation energy is from the elements' crystals and molecules, whose runs had their own cutoff and k-meshes, with no correction. The electrons' responses are plain r²SCAN's. The spectrum is of independent electrons on a finer mesh, with the empty bands raised by HSE06's shift. Tauc's line is fitted where α is 100,000 to 400,000 per cm. The index is at 1550 nm, from that spectrum alone. The index leaves out the defects' absorption, below the Tauc gap or under 0.25 eV in r²SCAN. A nearly gapless cell's index can be a fifth from the others'.", "check_against_measurements": {"summary": "Against measurements on chalcogenide films and glasses, this method's mean error, and its root-mean-square error in a change, were: density 3% low and 4% (32 cases, and 1 with no value); Young's modulus 14% low and 20% (32 cases); index 7% high and 11% (18 cases); dielectric constant κ 4% high and 24% (8 cases, and 2 with no value); Tauc gap 22% low and 29% (27 cases). Over amorphous materials of all sorts, they were 1% high and 2% for 50 bond lengths, and 1% high and 13% for 53 coordination numbers. Between like materials the Tauc gap did no better than predicting no change. There were too few cases to judge dielectric constant κ. No formation energy or thermal conductivity was compared.", "properties": {"density": {"bar": "met", "least_change_taken_as_resolved": "10%"}, "Young's modulus": {"bar": "missed, with an error in a change of 20%, against a bar of 13% and 44% for predicting no change", "least_change_taken_as_resolved": "22%"}, "refractive index": {"bar": "missed, with an error in a change of 11%, against a bar of 3.5% and 22% for predicting no change", "least_change_taken_as_resolved": "13%"}, "mean bond length": {"bar": "missed, with an error in a change of 2.7% among films, against a bar of 2% and 22% for predicting no change", "least_change_taken_as_resolved": "4%"}, "mean coordination number": {"bar": "missed, with an error in a change of 13% (15% among films), against a bar of 10% and 69% for predicting no change", "least_change_taken_as_resolved": "17%"}}, "failed": {"Tauc gap, between like materials": "an error in a change of 29%, against a bar of 9% and 24% for predicting no change"}}, "atoms_in_the_cell": {"As": 8, "S": 83, "Se": 9}, "density_g_per_cm3": 2.398, "youngs_modulus_gpa": 8.985, "mean_coordination": 2.06, "mean_bond_length_angstrom": 2.136, "formation_energy_ev_per_atom": 0.07, "bulk_modulus_gpa": 8.632, "shear_modulus_gpa": 3.387, "failures": [], "structure_from_the_learned_potential": {"cubic_cell_side_angstrom": 13.957, "positions_angstrom": {"As": [[13.306, 11.463, 10.062], [5.447, 4.689, 13.307], [11.02, 9.057, 5.822], [2.735, 6.81, 13.234], [6.209, 12.894, 6.186], [10.121, 8.006, 13.687], [13.85, 9.893, 13.917], [9.599, 9.96, 2.807]], "S": [[9.602, 0.707, 1.937], [0.215, 8.02, 1.215], [0.611, 4.58, 4.339], [6.091, 6.018, 9.486], [10.303, 2.705, 5.808], [3.43, 13.27, 12.639], [7.67, 5.41, 8.302], [5.87, 11.189, 3.384], [10.582, 9.961, 0.758], [12.442, 9.658, 8.936], [3.304, 6.695, 11.027], [2.23, 7.67, 5.043], [5.32, 0.661, 4.945], [9.265, 3.939, 2.947], [1.947, 10.176, 12.926], [8.843, 2.384, 10.879], [1.177, 1.591, 12.865], [9.333, 12.092, 6.85], [1.788, 1.763, 0.886], [4.58, 5.361, 2.667], [5.58, 8.905, 13.06], [13.23, 6.704, 13.9], [11.393, 6.437, 0.797], [12.29, 13.612, 0.588], [7.271, 12.54, 2.281], [3.615, 3.298, 10.119], [11.512, 2.023, 4.388], [8.411, 7.28, 1.068], [7.12, 12.42, 11.324], [8.533, 13.282, 5.417], [1.507, 9.466, 10.988], [5.566, 7.961, 5.139], [13.278, 11.195, 3.063], [3.597, 3.542, 3.26], [6.078, 4.551, 1.614], [3.245, 8.658, 10.385], [13.697, 6.481, 10.123], [1.575, 5.636, 7.549], [9.687, 4.267, 11.044], [3.216, 4.65, 13.526], [6.52, 12.858, 0.497], [10.423, 7.147, 6.916], [0.728, 2.241, 6.884], [3.986, 12.986, 10.619], [13.62, 6.139, 8.1], [0.309, 8.284, 4.843], [13.155, 1.148, 7.691], [9.61, 10.321, 10.451], [6.302, 0.101, 8.179], [0.693, 12.111, 8.358], [7.612, 11.576, 13.088], [3.999, 12.267, 7.257], [2.714, 3.931, 4.948], [2.323, 1.721, 9.707], [11.402, 5.767, 5.669], [1.404, 13.51, 12.607], [5.332, 11.491, 10.719], [0.656, 11.383, 1.527], [7.342, 1.825, 7.846], [10.709, 8.236, 3.707], [11.395, 0.569, 13.087], [6.99, 5.24, 6.377], [2.52, 7.396, 7.081], [2.429, 1.393, 7.686], [11.427, 3.955, 12.054], [11.457, 4.111, 6.842], [4.191, 11.272, 2.313], [5.421, 2.562, 10.688], [7.324, 7.012, 5.331], [0.2, 2.279, 2.017], [4.659, 7.593, 0.33], [3.512, 13.881, 4.288], [11.091, 3.34, 2.65], [6.549, 7.985, 9.974], [11.12, 8.963, 10.379], [3.676, 13.308, 2.349], [0.569, 4.363, 2.394], [11.659, 12.977, 9.843], [0.365, 4.684, 10.885], [3.702, 10.548, 6.298], [12.798, 3.358, 10.616], [7.087, 7.987, 11.965], [7.708, 8.926, 2.034]], "Se": [[10.5, 12.129, 11.514], [8.835, 9.964, 6.401], [9.294, 1.585, 8.855], [5.399, 9.256, 7.003], [8.035, 1.895, 2.768], [0.365, 10.536, 4.879], [13.352, 13.066, 6.849], [9.312, 1.245, 13.761], [5.503, 2.311, 12.908]]}}, "structure_relaxed_by_dft": {"cubic_cell_side_angstrom": 14.011, "positions_angstrom": {"As": [[13.285, 11.484, 10.13], [5.416, 4.73, 13.377], [11.037, 9.103, 5.796], [2.772, 6.92, 13.227], [6.284, 13.026, 6.15], [10.25, 7.983, 13.775], [14.008, 9.818, 13.999], [9.619, 9.968, 2.782]], "S": [[9.497, 0.52, 1.882], [0.314, 8.013, 1.335], [0.638, 4.495, 4.39], [6.103, 6.134, 9.424], [10.418, 2.819, 5.832], [3.407, 13.342, 12.611], [7.724, 5.472, 8.324], [5.726, 11.108, 3.294], [10.634, 9.97, 0.74], [12.36, 9.729, 8.965], [3.385, 6.765, 11.044], [2.132, 7.65, 5.051], [5.412, 0.735, 4.897], [9.273, 3.816, 2.824], [2.007, 10.216, 12.989], [8.855, 2.284, 10.896], [1.178, 1.619, 12.914], [9.266, 12.047, 6.962], [1.902, 1.833, 0.815], [4.633, 5.39, 2.727], [5.649, 8.958, 13.047], [13.365, 6.682, 0.08], [11.514, 6.451, 0.904], [12.287, 13.59, 0.439], [7.098, 12.49, 2.287], [3.673, 3.406, 10.186], [11.496, 1.967, 4.392], [8.538, 7.234, 1.127], [7.098, 12.477, 11.362], [8.537, 13.278, 5.508], [1.534, 9.559, 11.034], [5.622, 7.922, 5.127], [13.376, 11.292, 3.052], [3.68, 3.559, 3.365], [6.098, 4.611, 1.631], [3.248, 8.749, 10.393], [13.796, 6.586, 10.273], [1.575, 5.722, 7.64], [9.622, 4.204, 11.074], [3.187, 4.758, 13.658], [6.43, 12.889, 0.481], [10.546, 7.151, 6.864], [0.869, 2.154, 6.948], [4.023, 13.141, 10.605], [13.704, 6.259, 8.249], [0.258, 8.431, 4.932], [13.302, 1.132, 7.77], [9.594, 10.4, 10.52], [6.303, 0.145, 8.161], [0.637, 12.058, 8.411], [7.533, 11.633, 13.124], [3.775, 12.157, 7.268], [2.759, 3.995, 5.022], [2.412, 1.82, 9.814], [11.736, 5.847, 5.704], [1.393, 13.584, 12.644], [5.3, 11.587, 10.694], [0.626, 11.469, 1.453], [7.339, 1.864, 7.853], [10.722, 8.251, 3.682], [11.51, 0.892, 13.263], [7.08, 5.246, 6.403], [2.533, 7.443, 7.062], [2.55, 1.349, 7.822], [11.342, 3.993, 12.116], [11.715, 4.149, 6.8], [3.955, 11.375, 2.403], [5.494, 2.682, 10.744], [7.398, 6.998, 5.32], [0.366, 2.144, 2.096], [4.705, 7.658, 0.269], [3.533, 0.048, 4.419], [11.102, 3.179, 2.615], [6.585, 8.07, 9.974], [11.091, 9.005, 10.421], [3.575, 13.437, 2.487], [0.602, 4.254, 2.458], [11.677, 13.054, 9.92], [0.311, 4.762, 11.067], [3.722, 10.5, 6.241], [12.804, 3.458, 10.716], [7.137, 8.018, 11.964], [7.764, 8.904, 1.943]], "Se": [[10.529, 12.115, 11.57], [8.833, 9.931, 6.403], [9.3, 1.59, 8.839], [5.521, 9.311, 6.917], [8.0, 1.809, 2.696], [0.466, 10.666, 4.846], [13.374, 13.102, 6.938], [9.311, 1.097, 13.741], [5.51, 2.357, 12.952]]}}, "run_times": ["melt and quench on a learned NEP in LAMMPS, and an anneal on PET-MAD-S 1.6, 6 runs (100 atoms): 1,012 to 1,778 s each on 4 vCPUs (AMD EPYC).", "r²SCAN+rVV10 relaxation in VASP, 6 runs (100 atoms): 504 to 4,524 s each on 16 vCPUs (AMD EPYC, Intel Xeon).", "r²SCAN response to a field in VASP, 3 runs (100 atoms): 1,253 to 1,724 s each on 16 vCPUs (AMD EPYC).", "r²SCAN+rVV10 force constants in VASP, 3 runs (100 atoms): 496 to 1,156 s each on 16 vCPUs (AMD EPYC).", "r²SCAN+rVV10 elastic constants in VASP, 6 runs (100 atoms): 798 to 9,260 s each on 16 vCPUs (AMD EPYC).", "HSE06 levels in VASP, 4 runs (100 atoms): 190 to 2,577 s each on 16 vCPUs (AMD EPYC, Intel Xeon).", "r²SCAN optical spectrum in VASP, 4 runs (100 atoms): 605 to 3,340 s each on 16 vCPUs (AMD EPYC, Intel Xeon).", "r²SCAN response to a field in VASP, with no result: 250 s on 16 vCPUs (AMD EPYC)."]}